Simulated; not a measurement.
{"formula": "Zn3TeO6", "space_group": "R3", "property": "band gap under pressure", "method": {"name": "r²SCAN, from cells of slightly less and more volume with the shape and atoms relaxed, at 0 K", "program": "dft", "known_error": "In our tests of r²SCAN on nine mostly stiff crystals without moments, the gap's dE/d ln V was on average 1.0 eV from the measured one and its dE/dP 7 meV per GPa, though a soft crystal's error per GPa can be many times that."}, "notes": ["The slopes leave out spin–orbit coupling, which can change them.", "The remaining notes are on the crystal's structure and ground state.", "The gap of an oxide of Zn, Cd, In or tetravalent Sn in r²SCAN is often half the real one."], "caution": "The crystal's structure or ground state is in some doubt; see the notes after the results.", "structure": {"cell": {"a": 5.19, "c": 13.794}, "sites": [["Zn", "3a", 0, 0, 0], ["Zn", "3a", 0, 0, 0.2201], ["Zn", "3a", 0, 0, 0.4919], ["Te", "3a", 0, 0, 0.7068], ["O", "9b", 0.0321, 0.6994, 0.7786], ["O", "9b", 0.0452, 0.3708, 0.2844]], "relaxed_in": "r²SCAN", "starting_structure": "a calculated one from the Open Quantum Materials Database"}, "values": {"gap_slope_with_pressure_meV_per_GPa": 34.3, "gap_slope_with_log_volume_eV": -5.75, "least_direct_gap_slope_with_log_volume_eV": -5.93, "hydrostatic_bulk_modulus_GPa": 168}, "ground_state": {"method": "r²SCAN", "program": "dft", "energy_above_hull_meV_per_atom": 30, "band_gap_eV": 2.0, "band_gap_with_spin_orbit_eV": 2.0, "magnetic_order": "none"}, "notes_on_the_results": {"notes": ["With 2% less and more volume (steps of 0.02 in ln V), and the shape and atoms relaxed, the pressure changes by +3.53 and −3.17 GPa, which is a bulk modulus of 168 GPa. Each 1% of volume changes a by 0.27% and c by 0.46%.", "The r²SCAN gap changes by +117 meV when squeezed and by −113 meV when stretched, so dE/d ln V is −5.75 eV and dE/dP is 34.3 meV per GPa.", "The least direct gap changes by +120 meV when squeezed and by −117 meV when stretched, so its dE/d ln V is −5.93 eV and its dE/dP is 35.4 meV per GPa.", "The remaining notes are on the crystal's structure and ground state.", "The crystal lies 30 meV per atom above another structure of this formula, one built by analogy with a form of Zn₂CoTeO₆, in space group C2/c.", "Another structure of this formula, a measured one (COD 2211529) in space group C2/c, lies 23 meV per atom below the crystal."]}, "run_times": {"this_property": ["r²SCAN relaxation in a fixed cell, 5 runs (10 atoms, 7×7×7 k-mesh): from 5 s (2 steps) to 18 s (5 steps) on 16 vCPUs, summing to 61 s.", "r²SCAN single point with band energies, 3 runs (10 atoms, 98 k-points): from 11 s (bands at 42 k-points) to 17 s (bands at 52 k-points) on 4 vCPUs (Intel Xeon), summing to 39 s.", "Together these used 19 vCPU-minutes."]}}